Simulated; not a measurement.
{"material": "amorphous Ga₀.₆Al₀.₄O₁.₅ on InP", "family": "amorphous insulators on silicon, germanium and other cubic channels", "design": {"channel": "InP", "host": "Ga", "guest": "Al", "share": 0.4, "nitrogen": 0}, "what": "one periodic stack of amorphous Ga₀.₆Al₀.₄O₁.₅ and InP(001), with two interfaces", "formula": "Al27Ga41In48O114P40", "method": "A stack is periodic, with two abrupt interfaces on InP(001), and has no native oxide, interlayer, hydrogen or fixed charge. Both of the channel's faces end in In. The insulator has just enough extra anions to take the electrons of the faces' cut bonds. The insulator was melted and quenched between the faces by the learned potential PET-MAD, with every mass set to 25 u, under restraints that keep the channel whole, its back bonds free of anions, the anions apart and the film unpolarised. Then r²SCAN relaxed it for up to about eight steps at one k-point, with the channel's inner planes held, and lined up the two sides by the potentials at their atoms. The insulator's edges are medians over 6 cells of the glass alone, which PET-MAD quenched and r²SCAN relaxed. They are from PBE0 with 1/ε∞ of exact exchange, in one snapshot of PET-MAD's zero-point and 300 K vibrations. The channel's edges are HSE06's at r²SCAN's lattice, with the valence edge raised as spin–orbit coupling raises r²SCAN's. The code is our DFT code, but for the channel's lattice and spin–orbit shift and the glass's ε∞, which are VASP's.", "check_against_measurements": {"summary": "This method failed its check, against internal photoemission from one group on 12 channels and photoemission from seven groups on silicon. Between channels, a change in the insulator's conduction edge over the channel's valence edge was 0.68 eV off (root mean square), where 0.5 was allowed and predicting no change gives 0.70. A change of insulator was 0.69 eV off for electrons, against 0.64, and 0.87 for holes, against 0.92. Without silica, both were about twice as far off as predicting no change. Against internal photoemission, the conduction edges of insulators other than silica lay 0.5 eV too low on silicon, on average, and 0.5 eV too high on germanium. Barriers for holes were 0.7 eV too high on average, and Al₂O₃'s and HfO₂'s on silicon 0.9 to 2.3 eV too high. Nine of the alloy channels weren't compared, SiGe among them. The channel's gap, which the barrier for electrons subtracts, is unchecked, as are the density, the permittivity and the bonds.", "properties": {}}, "caveats": ["The potential feels no long-range field, and it sets where the ions near the interface end up, and so the interface's dipole. Melting eight pairs again in r²SCAN moved their mean barriers by up to 0.7 eV, and the standard errors leave that out.", "A stack has a gap if r²SCAN gives it over 0.3 eV at its one k-point. The others are averaged in, and the mean is unsound if they are the majority.", "By our own rule, a cell is partly crystallised if its cations' strongest Bragg peak is over half a perfect crystal's. Glassy ones have 0.15 to 0.4 of it, and some lie between.", "The hybrid's gaps of these glasses can miss those of real films by about 2 eV either way. Silica's is 9.9 eV against a measured 8.9 (Afanas'ev and Stesmans, 2000)."], "this_stack": {"electron_barrier_ev": 0.681, "hole_barrier_ev": 3.373, "r2scan_gap_at_one_k_point_ev": 1.525}, "mean_of_all_stacks": {"electron_barrier_ev": 1.161, "hole_barrier_ev": 2.893, "percent_with_a_gap": 100.0}, "partly_crystallised": false, "strongest_bragg_peak_of_the_cations": 0.273, "mean_atom_of_the_channel_faces": {"bonds_to_insulator_anions": 2.5, "bonds_to_insulator_cations": 0.438, "bonds_along_the_face": 0.0, "share_with_under_four_bonds": 0.0}, "largest_force_left_ev_angstrom": 0.073, "quench_ps": 14.1, "structure_from_learned_potential": {"lattice_angstrom": [[11.81, 0.0, 0.0], [0.0, 11.81, 0.0], [0.0, 0.0, 32.662]], "sites_fractional": [["In", 0.0069, 0.052, 0.4665], ["In", 0.2856, 0.2598, 0.4495], ["In", 0.0025, 0.4981, 0.4504], ["In", 0.262, 0.7916, 0.4495], ["In", 0.5242, 0.0076, 0.4487], ["In", 0.7737, 0.2708, 0.4345], ["In", 0.4843, 0.5106, 0.4454], ["In", 0.7401, 0.7424, 0.4635], ["P", 0.1434, 0.3807, 0.408], ["P", 0.3927, 0.1261, 0.404], ["P", 0.1119, 0.8985, 0.4124], ["P", 0.3646, 0.6422, 0.4048], ["P", 0.6264, 0.3891, 0.4006], ["P", 0.8914, 0.1208, 0.4032], ["P", 0.641, 0.8707, 0.4086], ["P", 0.88, 0.6365, 0.4114], ["In", 0.0123, 0.2576, 0.3616], ["In", 0.2499, 0.0024, 0.3637], ["In", 0.0053, 0.7588, 0.3649], ["In", 0.2533, 0.5061, 0.3601], ["In", 0.5078, 0.2563, 0.3594], ["In", 0.7553, 0.0005, 0.3614], ["In", 0.5061, 0.7558, 0.3621], ["In", 0.7608, 0.5138, 0.3618], ["P", 0.125, 0.125, 0.3164], ["P", 0.375, 0.375, 0.3164], ["P", 0.125, 0.625, 0.3164], ["P", 0.375, 0.875, 0.3164], ["P", 0.625, 0.125, 0.3164], ["P", 0.875, 0.375, 0.3164], ["P", 0.625, 0.625, 0.3164], ["P", 0.875, 0.875, 0.3164], ["In", 0.0, 0.0, 0.2712], ["In", 0.25, 0.25, 0.2712], ["In", 0.0, 0.5, 0.2712], ["In", 0.25, 0.75, 0.2712], ["In", 0.5, 0.0, 0.2712], ["In", 0.75, 0.25, 0.2712], ["In", 0.5, 0.5, 0.2712], ["In", 0.75, 0.75, 0.2712], ["P", 0.125, 0.375, 0.226], ["P", 0.375, 0.125, 0.226], ["P", 0.125, 0.875, 0.226], ["P", 0.375, 0.625, 0.226], ["P", 0.625, 0.375, 0.226], ["P", 0.875, 0.125, 0.226], ["P", 0.625, 0.875, 0.226], ["P", 0.875, 0.625, 0.226], ["In", 0.0, 0.25, 0.1808], ["In", 0.25, 0.0, 0.1808], ["In", 0.0, 0.75, 0.1808], ["In", 0.25, 0.5, 0.1808], ["In", 0.5, 0.25, 0.1808], ["In", 0.75, 0.0, 0.1808], ["In", 0.5, 0.75, 0.1808], ["In", 0.75, 0.5, 0.1808], ["P", 0.125, 0.125, 0.1356], ["P", 0.375, 0.375, 0.1356], ["P", 0.125, 0.625, 0.1356], ["P", 0.375, 0.875, 0.1356], ["P", 0.625, 0.125, 0.1356], ["P", 0.875, 0.375, 0.1356], ["P", 0.625, 0.625, 0.1356], ["P", 0.875, 0.875, 0.1356], ["In", 0.012, 0.9859, 0.0891], ["In", 0.2587, 0.2416, 0.0922], ["In", 0.9959, 0.5081, 0.0895], ["In", 0.2502, 0.7504, 0.0903], ["In", 0.5047, 0.9993, 0.0881], ["In", 0.7434, 0.253, 0.0887], ["In", 0.5051, 0.4953, 0.0882], ["In", 0.7583, 0.745, 0.089], ["P", 0.1359, 0.3784, 0.0536], ["P", 0.3736, 0.1202, 0.0424], ["P", 0.1185, 0.8499, 0.0419], ["P", 0.3844, 0.6324, 0.0462], ["P", 0.6178, 0.366, 0.0383], ["P", 0.8767, 0.1167, 0.0475], ["P", 0.6411, 0.8749, 0.0426], ["P", 0.8836, 0.6335, 0.0385], ["In", 0.9999, 0.2562, 0.0139], ["In", 0.2579, 0.9697, 0.002], ["In", 0.0108, 0.7201, 0.9732], ["In", 0.2469, 0.5107, 0.0065], ["In", 0.4487, 0.2632, 0.9888], ["In", 0.7896, 0.9762, 0.9979], ["In", 0.5192, 0.7485, 0.9985], ["In", 0.765, 0.4863, 0.0003], ["O", 0.78, 0.3042, 0.8023], ["O", 0.9927, 0.9622, 0.6166], ["Al", 0.745, 0.1766, 0.6121], ["O", 0.1613, 0.2337, 0.8778], ["Ga", 0.1205, 0.9744, 0.6479], ["Ga", 0.8757, 0.5191, 0.9], ["O", 0.1991, 0.9629, 0.6992], ["O", 0.5045, 0.329, 0.6618], ["Al", 0.7425, 0.4181, 0.5612], ["O", 0.1003, 0.2822, 0.9611], ["Ga", 0.34, 0.5207, 0.6029], ["O", 0.0779, 0.7184, 0.5803], ["O", 0.6173, 0.683, 0.8659], ["Ga", 0.9984, 0.0756, 0.5755], ["O", 0.6997, 0.0362, 0.9457], ["O", 0.5953, 0.5223, 0.6661], ["O", 0.1089, 0.557, 0.9686], ["Ga", 0.2102, 0.135, 0.6982], ["Al", 0.4811, 0.4165, 0.8542], ["Al", 0.647, 0.5761, 0.9088], ["Ga", 0.9038, 0.8581, 0.5283], ["Ga", 0.6904, 0.8335, 0.7443], ["O", 0.3615, 0.6731, 0.594], ["O", 0.3729, 0.8549, 0.9781], ["O", 0.5545, 0.8161, 0.936], ["Al", 0.5733, 0.0237, 0.8471], ["Ga", 0.4614, 0.1861, 0.646], ["O", 0.4635, 0.9394, 0.8239], ["Al", 0.0035, 0.0431, 0.754], ["O", 0.3981, 0.8305, 0.5449], ["O", 0.5713, 0.6042, 0.9612], ["O", 0.088, 0.5183, 0.5075], ["O", 0.2023, 0.5557, 0.7797], ["O", 0.0845, 0.1306, 0.663], ["Ga", 0.7116, 0.7068, 0.5816], ["Ga", 0.0799, 0.6696, 0.5281], ["Ga", 0.9179, 0.2443, 0.7903], ["Ga", 0.1728, 0.1695, 0.9301], ["Ga", 0.353, 0.9454, 0.6869], ["O", 0.5408, 0.0125, 0.5148], ["O", 0.9019, 0.3595, 0.4648], ["Al", 0.9492, 0.4778, 0.6852], ["Al", 0.5466, 0.0637, 0.7509], ["Al", 0.165, 0.2652, 0.7634], ["O", 0.588, 0.8056, 0.6038], ["O", 0.9629, 0.3333, 0.6813], ["Al", 0.3543, 0.5707, 0.773], ["O", 0.8356, 0.7457, 0.8323], ["O", 0.7681, 0.5459, 0.9404], ["Ga", 0.8851, 0.8516, 0.6284], ["Ga", 0.4659, 0.4577, 0.6906], ["O", 0.2731, 0.3076, 0.5251], ["Ga", 0.6539, 0.8192, 0.6538], ["Al", 0.2917, 0.067, 0.5879], ["O", 0.9524, 0.9146, 0.8843], ["O", 0.3954, 0.3104, 0.8727], ["Al", 0.9599, 0.8079, 0.7169], ["O", 0.2565, 0.2772, 0.7197], ["O", 0.8111, 0.1534, 0.6646], ["O", 0.6325, 0.5952, 0.4616], ["O", 0.5929, 0.1336, 0.6222], ["O", 0.8369, 0.7653, 0.7451], ["O", 0.5028, 0.0239, 0.8978], ["Ga", 0.0556, 0.4965, 0.7776], ["O", 0.9241, 0.538, 0.8018], ["Al", 0.0213, 0.9602, 0.9358], ["Ga", 0.4321, 0.8411, 0.6], ["O", 0.6096, 0.096, 0.7989], ["O", 0.4859, 0.1954, 0.7426], ["O", 0.146, 0.1251, 0.5763], ["Ga", 0.7263, 0.4456, 0.8174], ["O", 0.7579, 0.6999, 0.6378], ["O", 0.1086, 0.8253, 0.932], ["Al", 0.3824, 0.2936, 0.7516], ["O", 0.973, 0.5391, 0.6383], ["O", 0.4484, 0.5799, 0.5129], ["O", 0.6681, 0.5427, 0.5797], ["O", 0.9817, 0.4038, 0.8993], ["Ga", 0.7544, 0.0736, 0.5097], ["Al", 0.3989, 0.9613, 0.5199], ["O", 0.6626, 0.1734, 0.4752], ["O", 0.1563, 0.1462, 0.4743], ["O", 0.6913, 0.7032, 0.5258], ["O", 0.8332, 0.8173, 0.5772], ["O", 0.4421, 0.0016, 0.5879], ["Al", 0.6986, 0.7956, 0.844], ["O", 0.2242, 0.7085, 0.5052], ["O", 0.1776, 0.6859, 0.6668], ["O", 0.372, 0.42, 0.9726], ["O", 0.3781, 0.9126, 0.469], ["O", 0.4566, 0.4254, 0.5865], ["O", 0.6374, 0.8007, 0.7947], ["O", 0.3195, 0.6588, 0.7256], ["O", 0.7137, 0.0934, 0.5641], ["Ga", 0.8301, 0.6483, 0.7841], ["Al", 0.3206, 0.9666, 0.846], ["O", 0.3532, 0.1114, 0.853], ["Ga", 0.4157, 0.8521, 0.7806], ["Ga", 0.5542, 0.6385, 0.815], ["Ga", 0.441, 0.5314, 0.9424], ["O", 0.3645, 0.1003, 0.6783], ["Al", 0.5602, 0.084, 0.5675], ["O", 0.0776, 0.7651, 0.748], ["Al", 0.9282, 0.3028, 0.5145], ["Ga", 0.123, 0.8416, 0.796], ["O", 0.003, 0.9816, 0.5291], ["O", 0.3468, 0.6453, 0.9294], ["O", 0.5138, 0.2196, 0.5453], ["O", 0.9228, 0.8938, 0.9699], ["Al", 0.1742, 0.8353, 0.8848], ["Ga", 0.4351, 0.1678, 0.904], ["O", 0.5543, 0.2295, 0.9379], ["Ga", 0.5667, 0.2857, 0.4978], ["O", 0.252, 0.954, 0.6201], ["O", 0.329, 0.1732, 0.9448], ["Ga", 0.8043, 0.0381, 0.7012], ["O", 0.0455, 0.3376, 0.7805], ["O", 0.7515, 0.5052, 0.8673], ["O", 0.9614, 0.7377, 0.5006], ["O", 0.2132, 0.4743, 0.5795], ["O", 0.4387, 0.5226, 0.8194], ["Al", 0.6114, 0.9411, 0.9191], ["O", 0.2845, 0.2835, 0.7959], ["O", 0.0211, 0.9625, 0.7988], ["O", 0.7055, 0.3275, 0.6031], ["O", 0.3036, 0.0718, 0.5324], ["O", 0.1256, 0.1277, 0.7506], ["Al", 0.66, 0.2238, 0.8212], ["O", 0.8261, 0.5364, 0.7104], ["O", 0.6756, 0.989, 0.7303], ["O", 0.1007, 0.7594, 0.8446], ["O", 0.6526, 0.1532, 0.8678], ["O", 0.5907, 0.3557, 0.8247], ["Ga", 0.0584, 0.6584, 0.63], ["Ga", 0.72, 0.6075, 0.6823], ["Ga", 0.9431, 0.2417, 0.8941], ["O", 0.9504, 0.174, 0.8397], ["O", 0.3477, 0.2035, 0.6056], ["O", 0.6734, 0.9211, 0.8689], ["O", 0.9439, 0.9574, 0.7149], ["Al", 0.9541, 0.2127, 0.6537], ["O", 0.9162, 0.3959, 0.9874], ["Al", 0.1535, 0.4103, 0.5378], ["Ga", 0.3328, 0.6849, 0.6686], ["Ga", 0.0389, 0.4248, 0.9527], ["O", 0.6475, 0.409, 0.5179], ["O", 0.4447, 0.3453, 0.4692], ["Ga", 0.5879, 0.4207, 0.6207], ["O", 0.8861, 0.1604, 0.5048], ["O", 0.9076, 0.1847, 0.6004], ["O", 0.2694, 0.8917, 0.7975], ["O", 0.1422, 0.0356, 0.9604], ["O", 0.0532, 0.5307, 0.7217], ["Ga", 0.954, 0.765, 0.8688], ["O", 0.9487, 0.657, 0.9086], ["Ga", 0.1624, 0.6426, 0.7237], ["O", 0.1689, 0.9765, 0.8638], ["O", 0.0058, 0.1027, 0.9108], ["Ga", 0.3896, 0.2983, 0.5632], ["O", 0.4506, 0.9458, 0.7361], ["O", 0.4106, 0.8203, 0.6588], ["Ga", 0.3533, 0.6847, 0.5359], ["Ga", 0.3966, 0.7909, 0.927], ["O", 0.9764, 0.7747, 0.665], ["O", 0.0698, 0.2896, 0.5292], ["O", 0.7969, 0.9278, 0.4928], ["O", 0.3616, 0.5326, 0.6589], ["Ga", 0.606, 0.5704, 0.5182], ["Al", 0.687, 0.1753, 0.9207], ["Ga", 0.0215, 0.0344, 0.8544], ["O", 0.888, 0.1353, 0.7524], ["O", 0.8083, 0.253, 0.9194], ["Al", 0.2819, 0.2407, 0.8486], ["O", 0.6852, 0.5732, 0.7877], ["O", 0.3227, 0.8451, 0.8819], ["O", 0.4164, 0.4421, 0.7433], ["O", 0.5318, 0.4833, 0.8981], ["O", 0.7698, 0.9227, 0.6593], ["Al", 0.1834, 0.1763, 0.5264], ["O", 0.8765, 0.4022, 0.5472], ["O", 0.4379, 0.7011, 0.785], ["O", 0.6321, 0.7429, 0.703]]}, "structure_after_r2scan": {"lattice_angstrom": [[11.81, 0.0, 0.0], [0.0, 11.81, 0.0], [0.0, 0.0, 32.662]], "sites_fractional": [["In", 0.9917, 0.0448, 0.4674], ["In", 0.2715, 0.2518, 0.4504], ["In", 0.9913, 0.4891, 0.4507], ["In", 0.2497, 0.7823, 0.4497], ["In", 0.5129, 0.9987, 0.4503], ["In", 0.7601, 0.2633, 0.437], ["In", 0.4754, 0.5007, 0.4453], ["In", 0.7302, 0.73, 0.4649], ["P", 0.1354, 0.3765, 0.4087], ["P", 0.3845, 0.1208, 0.4054], ["P", 0.1023, 0.8942, 0.4132], ["P", 0.3586, 0.6376, 0.4056], ["P", 0.619, 0.3842, 0.4009], ["P", 0.8814, 0.1181, 0.4043], ["P", 0.6347, 0.8646, 0.4104], ["P", 0.873, 0.6318, 0.4122], ["In", 0.006, 0.252, 0.362], ["In", 0.2443, 0.9969, 0.3641], ["In", 0.9997, 0.7537, 0.3649], ["In", 0.2486, 0.5012, 0.3603], ["In", 0.501, 0.2495, 0.3598], ["In", 0.7488, 0.9945, 0.3619], ["In", 0.5018, 0.7517, 0.3625], ["In", 0.7564, 0.5085, 0.362], ["P", 0.125, 0.125, 0.3164], ["P", 0.375, 0.375, 0.3164], ["P", 0.125, 0.625, 0.3164], ["P", 0.375, 0.875, 0.3164], ["P", 0.625, 0.125, 0.3164], ["P", 0.875, 0.375, 0.3164], ["P", 0.625, 0.625, 0.3164], ["P", 0.875, 0.875, 0.3164], ["In", 0.0, 0.0, 0.2712], ["In", 0.25, 0.25, 0.2712], ["In", 0.0, 0.5, 0.2712], ["In", 0.25, 0.75, 0.2712], ["In", 0.5, 0.0, 0.2712], ["In", 0.75, 0.25, 0.2712], ["In", 0.5, 0.5, 0.2712], ["In", 0.75, 0.75, 0.2712], ["P", 0.125, 0.375, 0.226], ["P", 0.375, 0.125, 0.226], ["P", 0.125, 0.875, 0.226], ["P", 0.375, 0.625, 0.226], ["P", 0.625, 0.375, 0.226], ["P", 0.875, 0.125, 0.226], ["P", 0.625, 0.875, 0.226], ["P", 0.875, 0.625, 0.226], ["In", 0.0, 0.25, 0.1808], ["In", 0.25, 0.0, 0.1808], ["In", 0.0, 0.75, 0.1808], ["In", 0.25, 0.5, 0.1808], ["In", 0.5, 0.25, 0.1808], ["In", 0.75, 0.0, 0.1808], ["In", 0.5, 0.75, 0.1808], ["In", 0.75, 0.5, 0.1808], ["P", 0.125, 0.125, 0.1356], ["P", 0.375, 0.375, 0.1356], ["P", 0.125, 0.625, 0.1356], ["P", 0.375, 0.875, 0.1356], ["P", 0.625, 0.125, 0.1356], ["P", 0.875, 0.375, 0.1356], ["P", 0.625, 0.625, 0.1356], ["P", 0.875, 0.875, 0.1356], ["In", 0.0065, 0.9893, 0.0893], ["In", 0.2568, 0.2432, 0.0925], ["In", 0.992, 0.5105, 0.09], ["In", 0.2457, 0.7541, 0.0905], ["In", 0.5007, 0.0015, 0.0887], ["In", 0.7395, 0.2557, 0.0892], ["In", 0.5018, 0.4967, 0.0886], ["In", 0.7535, 0.7491, 0.0892], ["P", 0.1321, 0.3802, 0.0545], ["P", 0.3667, 0.1186, 0.0425], ["P", 0.1082, 0.849, 0.0424], ["P", 0.3767, 0.6319, 0.0471], ["P", 0.608, 0.3635, 0.0384], ["P", 0.8689, 0.118, 0.0479], ["P", 0.631, 0.8755, 0.043], ["P", 0.8748, 0.6329, 0.0393], ["In", 0.9928, 0.2595, 0.0164], ["In", 0.2443, 0.9731, 0.003], ["In", 0.9969, 0.7221, 0.9767], ["In", 0.2353, 0.5158, 0.0068], ["In", 0.4359, 0.2645, 0.9901], ["In", 0.7743, 0.9813, 0.9989], ["In", 0.5056, 0.7493, 0.9994], ["In", 0.7545, 0.4853, 0.0023], ["O", 0.758, 0.3016, 0.8031], ["O", 0.9711, 0.9561, 0.6187], ["Al", 0.7235, 0.169, 0.6141], ["O", 0.1399, 0.2323, 0.8793], ["Ga", 0.0983, 0.9692, 0.6499], ["Ga", 0.8573, 0.5172, 0.9017], ["O", 0.177, 0.958, 0.7012], ["O", 0.4818, 0.3223, 0.6636], ["Al", 0.723, 0.4098, 0.5635], ["O", 0.087, 0.2845, 0.962], ["Ga", 0.3201, 0.5145, 0.6042], ["O", 0.0593, 0.7092, 0.5817], ["O", 0.5963, 0.6803, 0.8676], ["Ga", 0.9791, 0.0694, 0.5771], ["O", 0.6809, 0.0386, 0.9465], ["O", 0.574, 0.5149, 0.6684], ["O", 0.0948, 0.5592, 0.9695], ["Ga", 0.1876, 0.1291, 0.7002], ["Al", 0.4596, 0.4143, 0.8555], ["Al", 0.6292, 0.5719, 0.9102], ["Ga", 0.8837, 0.8521, 0.5305], ["Ga", 0.6672, 0.8283, 0.746], ["O", 0.3411, 0.6666, 0.5948], ["O", 0.3566, 0.8549, 0.9798], ["O", 0.5369, 0.8171, 0.9372], ["Al", 0.5516, 0.0223, 0.8482], ["Ga", 0.4401, 0.1792, 0.6476], ["O", 0.4414, 0.9378, 0.825], ["Al", 0.979, 0.0383, 0.7562], ["O", 0.3767, 0.8249, 0.5462], ["O", 0.555, 0.6039, 0.9614], ["O", 0.0715, 0.5112, 0.5091], ["O", 0.1798, 0.5517, 0.7816], ["O", 0.0622, 0.1247, 0.665], ["Ga", 0.6921, 0.6989, 0.5833], ["Ga", 0.0617, 0.6627, 0.5291], ["Ga", 0.8952, 0.2403, 0.7917], ["Ga", 0.1561, 0.1699, 0.9318], ["Ga", 0.33, 0.9399, 0.6876], ["O", 0.5209, 0.0051, 0.5174], ["O", 0.8877, 0.3547, 0.4667], ["Al", 0.9279, 0.4707, 0.6869], ["Al", 0.5224, 0.0594, 0.7523], ["Al", 0.1406, 0.2612, 0.7647], ["O", 0.5668, 0.795, 0.6056], ["O", 0.9418, 0.326, 0.6834], ["Al", 0.3319, 0.5676, 0.7748], ["O", 0.8141, 0.7452, 0.8348], ["O", 0.7498, 0.5407, 0.9419], ["Ga", 0.8636, 0.8463, 0.6305], ["Ga", 0.4435, 0.4509, 0.6921], ["O", 0.256, 0.3005, 0.5268], ["Ga", 0.633, 0.8105, 0.6555], ["Al", 0.2726, 0.0588, 0.5897], ["O", 0.932, 0.913, 0.8867], ["O", 0.3728, 0.3093, 0.8738], ["Al", 0.9373, 0.8021, 0.719], ["O", 0.2326, 0.2719, 0.7213], ["O", 0.7893, 0.147, 0.6667], ["O", 0.6219, 0.5853, 0.4636], ["O", 0.5723, 0.1259, 0.6246], ["O", 0.8142, 0.7603, 0.7473], ["O", 0.4819, 0.0234, 0.899], ["Ga", 0.0329, 0.4935, 0.7795], ["O", 0.9022, 0.5362, 0.8038], ["Al", 0.004, 0.9604, 0.938], ["Ga", 0.4123, 0.833, 0.6011], ["O", 0.587, 0.0932, 0.7999], ["O", 0.461, 0.1913, 0.7447], ["O", 0.1268, 0.1176, 0.5778], ["Ga", 0.7052, 0.4426, 0.819], ["O", 0.7363, 0.6919, 0.6398], ["O", 0.0906, 0.8256, 0.934], ["Al", 0.3579, 0.29, 0.7531], ["O", 0.9526, 0.5326, 0.6402], ["O", 0.4323, 0.575, 0.5141], ["O", 0.6489, 0.5343, 0.5823], ["O", 0.9646, 0.4037, 0.9006], ["Ga", 0.7376, 0.068, 0.5122], ["Al", 0.3791, 0.9539, 0.52], ["O", 0.6462, 0.1658, 0.4772], ["O", 0.1403, 0.1399, 0.4759], ["O", 0.6737, 0.6957, 0.5277], ["O", 0.8127, 0.8109, 0.5795], ["O", 0.4227, 0.9939, 0.5913], ["Al", 0.6762, 0.7939, 0.846], ["O", 0.2058, 0.7017, 0.506], ["O", 0.1556, 0.6805, 0.6687], ["O", 0.3579, 0.4196, 0.9738], ["O", 0.3637, 0.9053, 0.4693], ["O", 0.437, 0.4188, 0.5886], ["O", 0.6157, 0.7963, 0.7966], ["O", 0.2972, 0.6544, 0.7274], ["O", 0.6936, 0.0862, 0.5665], ["Ga", 0.8075, 0.6474, 0.7877], ["Al", 0.2993, 0.9648, 0.8477], ["O", 0.3311, 0.1096, 0.8541], ["Ga", 0.3916, 0.8495, 0.7821], ["Ga", 0.5324, 0.6369, 0.8166], ["Ga", 0.4248, 0.5308, 0.9435], ["O", 0.3419, 0.0948, 0.68], ["Al", 0.5398, 0.0756, 0.5694], ["O", 0.0551, 0.7607, 0.7502], ["Al", 0.9113, 0.2979, 0.5164], ["Ga", 0.1003, 0.838, 0.7982], ["O", 0.9837, 0.9748, 0.5312], ["O", 0.3282, 0.6449, 0.9326], ["O", 0.4948, 0.2118, 0.5472], ["O", 0.9064, 0.8951, 0.9723], ["Al", 0.1542, 0.8332, 0.8866], ["Ga", 0.4162, 0.1679, 0.9052], ["O", 0.5364, 0.2309, 0.9379], ["Ga", 0.5493, 0.2771, 0.4996], ["O", 0.2302, 0.9486, 0.6227], ["O", 0.3116, 0.1724, 0.9463], ["Ga", 0.7814, 0.0319, 0.7031], ["O", 0.0217, 0.3345, 0.7816], ["O", 0.7326, 0.5026, 0.8687], ["O", 0.9397, 0.7304, 0.5032], ["O", 0.1935, 0.4648, 0.5818], ["O", 0.4165, 0.52, 0.8207], ["Al", 0.5919, 0.9429, 0.9206], ["O", 0.2601, 0.2806, 0.7972], ["O", 0.9981, 0.9584, 0.801], ["O", 0.6849, 0.3199, 0.6055], ["O", 0.2851, 0.0637, 0.5343], ["O", 0.1007, 0.1235, 0.7526], ["Al", 0.638, 0.2213, 0.8217], ["O", 0.8041, 0.5268, 0.7116], ["O", 0.6514, 0.9838, 0.7321], ["O", 0.0787, 0.7574, 0.8468], ["O", 0.6319, 0.1518, 0.8684], ["O", 0.5693, 0.3534, 0.8261], ["Ga", 0.0371, 0.6521, 0.6316], ["Ga", 0.6987, 0.6, 0.6844], ["Ga", 0.9274, 0.242, 0.8956], ["O", 0.9313, 0.1725, 0.841], ["O", 0.3278, 0.1963, 0.6071], ["O", 0.652, 0.9207, 0.87], ["O", 0.9207, 0.9515, 0.7172], ["Al", 0.9322, 0.206, 0.6553], ["O", 0.9056, 0.3961, 0.9892], ["Al", 0.1368, 0.4032, 0.5392], ["Ga", 0.3108, 0.6789, 0.6704], ["Ga", 0.0255, 0.4269, 0.9536], ["O", 0.6291, 0.4007, 0.5201], ["O", 0.4301, 0.3373, 0.4702], ["Ga", 0.5678, 0.4146, 0.6228], ["O", 0.8679, 0.1559, 0.5067], ["O", 0.8872, 0.1768, 0.6025], ["O", 0.2464, 0.889, 0.7994], ["O", 0.1243, 0.0372, 0.9621], ["O", 0.0306, 0.5262, 0.7236], ["Ga", 0.9327, 0.7635, 0.8717], ["O", 0.9279, 0.656, 0.9112], ["Ga", 0.14, 0.6382, 0.7256], ["O", 0.1479, 0.9744, 0.8655], ["O", 0.9851, 0.1016, 0.9126], ["Ga", 0.3714, 0.2915, 0.565], ["O", 0.4269, 0.942, 0.7374], ["O", 0.3881, 0.814, 0.6603], ["Ga", 0.3352, 0.6783, 0.5365], ["Ga", 0.378, 0.7906, 0.9288], ["O", 0.9535, 0.7684, 0.6672], ["O", 0.0525, 0.2831, 0.5311], ["O", 0.7768, 0.9223, 0.4959], ["O", 0.3408, 0.5276, 0.6602], ["Ga", 0.5891, 0.563, 0.5195], ["Al", 0.6691, 0.1767, 0.921], ["Ga", 0.9998, 0.0325, 0.8566], ["O", 0.8631, 0.1296, 0.7546], ["O", 0.7906, 0.2542, 0.9195], ["Al", 0.2599, 0.2387, 0.8499], ["O", 0.6639, 0.5711, 0.7898], ["O", 0.3026, 0.8439, 0.8837], ["O", 0.3919, 0.438, 0.7447], ["O", 0.5126, 0.4812, 0.8987], ["O", 0.7474, 0.9155, 0.6616], ["Al", 0.1656, 0.1696, 0.528], ["O", 0.8571, 0.3941, 0.5497], ["O", 0.4147, 0.6988, 0.787], ["O", 0.6108, 0.7361, 0.7049]]}, "definitions": "The barrier for holes is the channel's valence edge less the insulator's, and that for electrons is the insulator's conduction edge less the channel's. By our own rule, the glass's valence edge passes over one filled level for every 20 anions, which in oxides usually puts it 0.2 to 0.7 eV under the highest, and with nitrogen can put it further. Its conduction edge passes over up to as many empty levels that are spread over fewer than ten atoms.", "run_times": ["r²SCAN and HSE06 on the channel's crystal in our DFT code (8 atoms): 28 s on 16 vCPUs (AMD EPYC).", "melt, quench and vibrations of the glass with PET-MAD, 6 runs (125 atoms): 1,431 to 3,516 s each on 4 vCPUs (AMD EPYC, Intel Xeon).", "r²SCAN relaxation of the glass in our DFT code, 6 runs (125 atoms): 185 to 654 s each on 16 vCPUs (AMD EPYC, Intel Xeon).", "levels of the glass in our DFT code, once with HSE06 and twice with dielectric-dependent PBE0, 6 runs (125 atoms): 289 to 630 s each on 16 vCPUs (AMD EPYC, Intel Xeon).", "melt and quench of the insulator on the channel with PET-MAD, 10 runs (270 atoms): 1,260 to 2,231 s each on 16 vCPUs (AMD EPYC).", "r²SCAN relaxation of the stack in our DFT code, 10 runs (270 atoms): 179 to 487 s each on 16 vCPUs (AMD EPYC, Intel Xeon)."]}